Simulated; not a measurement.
{"formula": "Y2S3", "space_group": "Pnma", "property": "point defect", "of": {"defect": "Ca on Y's site", "site": ["Y", "4c", 0.1916, 0.25, 0.5046]}, "method": {"name": "HSE06 supercell at one k-point, with the atoms held where r²SCAN left them after a search in PBEsol, and corrected for its size", "program": "VASP 6.6.1, with our DFT code for the band gap and the permittivities, and pydefect 0.10.1 for the correction"}, "notes": ["This Ca has no valence electron left to give once the defect's charge is −1, so at +1 the further holes are on the host's atoms. Only the nearest neighbours are listed, so longer bonds may be left out.", "The remaining notes are on the crystal's structure and ground state.", "A real form can lie above another if it is made at high pressure or temperature. DFT can also misrank two forms, as r²SCAN puts rutile above anatase, and hcp Co above bcc."], "caution": "Some of these results are doubtful; see the notes after them.", "structure": {"cell": {"a": 10.638, "b": 3.872, "c": 10.512}, "sites": [["Y", "4c", 0.0099, 0.25, 0.1869], ["Y", "4c", 0.1916, 0.25, 0.5046], ["S", "4c", 0.1188, 0.25, 0.9445], ["S", "4c", 0.273, 0.25, 0.1949], ["S", "4c", 0.4535, 0.25, 0.8729]], "relaxed_in": "r²SCAN", "starting_structure": "a calculated one from the Materials Project"}, "values": {"host_band_gap_eV": 1.45, "stable_charges": null, "transition_levels": [{"charges": "+1/-1", "above_valence_band_eV": null, "below_conduction_band_eV": null}]}, "ground_state": {"method": "r²SCAN", "program": "our DFT code", "energy_above_hull_meV_per_atom": 17, "magnetic_order": "none"}, "notes_on_the_results": {"notes": ["Charges from +1 to −1 were calculated, in a supercell of 60 atoms whose images lie 10.5 Å apart. There, at one mean-value k-point, away from Γ, VASP relaxed ten defect structures with PBEsol, and then, with r²SCAN, the best at each charge that the defect held. A relaxation stops, often at its first step in the second functional, once it is predicted to gain under 4 meV more in the first or 8 meV in the second, and that gain is counted. One that runs out of steps may have up to 50 meV left. The size correction (after Kumagai and Oba) uses a static permittivity of 16.5 to 18.2 by axis. Of two sites it is on the one that is lowest at a charge of −1, by 0.07 eV in PBEsol. Its other charges were started only there, and on another site its levels may differ.", "VASP then ran HSE06 on three of the defect's structures and on the perfect cell, with the atoms held. Those are the states that were stable in r²SCAN or might become so, and the hybrid hasn't tested any other charge. The valence-band top is the perfect cell's highest level, moved by r²SCAN's step from its k-point to the true top, and the gap of 1.5 eV is HSE06's by our DFT code.", "The study in r²SCAN has these doubts. At a charge of +1, but for the move of the valence-band top to HSE06's, holes are bound hardly more deeply than in the perfect crystal, if at all, and may lie on the host. So that charge isn't counted. Whether a charge more positive than −1 is stable isn't known, since that turns on an energy that this method can't give. The hybrid ran only on its structures, so a level beside a charge of +1 isn't settled here either.", "As the Fermi level rises through the gap, the defect's charge seems to go from +1 to −1. (+1/−1) isn't settled, and came out 0.35 eV above the valence-band top and 1.10 eV below the conduction-band bottom. It takes more than one electron at once (negative U), and there the charge 0 lies 0.27 eV higher.", "Counting from the valence-band top, the study from r²SCAN's energies, in the same gap, has (+1/−1) at 0.30 eV. Not all of that study's levels are settled.", "At a charge of −1, it has 8 S at 2.86 to 3.56 Å, where Y had 8 S at 2.81 to 3.37 Å. At a charge of +1, it has 8 S at 2.73 to 3.34 Å, where Y had 8 S at 2.81 to 3.37 Å, and one S atom has moved 0.7 Å off its site, and two S have formed a bond of 2.13 Å.", "The remaining notes are on the crystal's structure and ground state.", "The crystal lies 17 meV per atom above another structure of this formula, one built by analogy with a form of Tm₂S₃, in space group Ia-3.", "Another structure of this formula, a measured one (COD 4030479) in space group P2_1/m, lies 7 meV per atom below the crystal.", "At its size, the gap in r²SCAN is typically 20 to 40% too narrow, by our tests, and can be under half the real one."], "on_the_method": {"known_error": "Only two deep acceptors' levels were checked, which were 0.06 and 0.13 eV deeper than measured."}}, "run_times": {"this_property": ["Our DFT code, r²SCAN single point (20 atoms, 24 k-points): 11 s on 4 vCPUs (Intel Xeon).", "Our DFT code, HSE06 single point (20 atoms, 32 k-points): 57 s on 32 vCPUs (Intel Xeon).", "Our DFT code, r²SCAN single point with band energies (20 atoms, 48 k-points, bands at 4 k-points): 18 s on 4 vCPUs (Intel Xeon).", "Our DFT code, r²SCAN DFPT Γ-point phonons, permittivity and Born charges with their ground state (20 atoms, 72 k-points, further k-points of its own for the field's response): 2.7 min on 16 vCPUs (AMD EPYC).", "pydefect, finite-size charge corrections, 18 runs: 2 to 5 s each on 4 vCPUs, summing to 52 s.", "Its runs, timed or not, include those on the perfect crystal, and the semilocal search for the defect's structures."]}}